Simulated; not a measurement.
{"series": "one dangling bond's passivants (at H168, a dangling bond on N, backed by three Al) in a stack of Al₂O₃ on Al₀.₂₅Ga₀.₇₅N(0001), by the passivant", "what_changes": "the passivant", "about": "These values are gathered from the members' own records, and the series may have further members that aren't given here. A pair of members is compared in the methods that have both. The methods disagree on it if two put it in opposite orders, each by more than any stated margin, and it's otherwise too close to tell if one is within that margin. Signs are counted likewise. A percentage is null where the mean size is within the margin. Agreement between methods doesn't show that they're right.", "quantities": [{"quantity": "the binding energy against the free atoms or radicals, in eV, with the Fermi level at mid-gap in Al₀.₂₅Ga₀.₇₅N", "methods_and_checks": ["Plane-wave PAW DFT, with waves that fade out about a cutoff of 510 eV and end at 561, the one k-point (¼, ¼, ¼) and 0.01 eV of Gaussian smearing. The meta-GGA r²SCAN and the screened hybrid HSE06 each relaxed all the atoms, at a fixed lattice. The learned potential PET-MAD proposed the forms. Each defect is in its lowest held charge, and a group such as OH is whole unless a note says otherwise. A layer's band edges are calculated apart, in the same functional on a k-mesh, and lined up by the potential at its inner atoms. They are the bulk material's, and lack a thin layer's confinement, though a monolayer's are those of the lone sheet. A crystal's have r²SCAN's shift from spin–orbit coupling, which nothing else has, and a glass's lie in the tails of its bands. Against 10 measured activation energies of H₂'s reaction with dangling bonds and of the H's loss, with zero-point terms, HSE06 was 0.35 eV off on average (16% of their size). That missed our marks, but beat predicting no change between like cases. The others' mean misses were: HISS 0.36 eV (17%), r²SCAN 0.39 eV (18%). At the Si and Ge of a channel, its barriers counted from H₂ in the gas were on average 0.33 eV too low (21%), and its energies to free an H atom 0.48 eV too high (18%). Some of the measured barriers count from H₂ dissolved in the oxide, which could move that first error by 0.1 eV (6%) either way. Those are all in Si, SiGe, SiC or SiO₂, and no other material's, passivant's or step's energy was checked. r²SCAN's anharmonic X–H stretches were on average 2.6% from 12 measured ones, some of them on free surfaces. That failed our check, as it did no better between like cases than predicting no change. Against 10 measured levels of dangling bonds at Si and SiC under SiO₂, HSE06 was 0.58 eV off on average (28% of the gap). That failed our check, as it did no better between like cases than predicting no change. On Si its +1/0 levels were on average 0.31 eV too low (28%), and its 0/−1 levels 0.13 eV too high (12%). On SiC those of a C adatom over a second-layer C, which may not be the measured centre, were 2.01 eV too high (62%). On the hollow site, which was tried afterwards, its +1/0 level was 0.43 eV too low (13%), and its 0/−1 level 0.92 eV too high (28%). Against 46 measured levels of main-group defects in bulk crystals, placed in the middle of such stacks' channels, HSE06 gave a value for 43, and was 0.13 eV off on average (7% of the gap). That missed our marks, but beat predicting no change between like cases. Against 24 measured levels of transition metals placed likewise, HSE06 was 0.18 eV off on average (13% of the gap). That passed our check. Against 9 measured levels in insulators, which are less surely assigned, HSE06 gave a value for 7, and was 0.54 eV off on average (8% of the insulator's calculated gap), mostly too low. That missed our marks, but beat predicting no change between like cases. Against 36 measured valence offsets at insulators, HSE06 was 0.73 eV off on average (36% of their size), mostly too low. That missed our marks, but beat predicting no change between like cases. HSE06's isotropic hyperfine couplings were a median of 22% from 9 measured ones. That missed our marks, but beat predicting no change between like cases. For Al₂O₃ on Al₀.₂₅Ga₀.₇₅N(0001), the HSE06 barrier for holes from Al₀.₂₅Ga₀.₇₅N into amorphous Al₂O₃, at its (0001) face, is 0.77 eV (77%) under the median of 2 laboratories' measurements. For Al₂O₃ on Al₀.₂₅Ga₀.₇₅N(0001), the HSE06 barrier for electrons from Al₀.₂₅Ga₀.₇₅N into amorphous Al₂O₃, at its (0001) face, is 0.64 eV (30%) under one laboratory's measurement. On Al₂O₃ on Al₀.₂₅Ga₀.₇₅N(0001): The disorder of so small a cell leaves a built-in field of about 0.6 V/nm in the film, in HSE06, which shifts its levels with depth. The Al₂O₃ has partly ordered, following the crystal, with its O in five planes, so it is no true glass, though its band edges are taken as the glass's."], "members": [{"member": "F", "note": "At mid-gap HSE06 has the charge −1 when bare, and −1 with the passivant. The stack was built round an H atom at this site, so a larger passivant may have less room than one that was there as the insulator grew. In HSE06's charge −1 the passivant has left the defect's own atoms, and bonds to Al24, Al179 and Al259. In HSE06's charge −2 the passivant has left the defect's own atoms, and bonds to Al24, Al179 and Al259. With the passivant: In HSE06's charge −1 and −2 every held start rebonded, so that the defect left the site at which it was made, or spread into the glass. A level to a charge that stayed includes that rearrangement, which needn't be undone when the carrier returns.", "HSE06": 2.35, "HISS": 2.54, "r²SCAN": 2.69}, {"member": "H", "note": "At mid-gap HSE06 has the charge −1 when bare, and 0 with the passivant. ", "HSE06": 4.47, "HISS": 4.51, "r²SCAN": 4.31}], "agreement": {"margin": 0.05, "all methods": {"on_each_member's_sign": {"agree": 2, "disagree": 0}, "on_each_pair's_order": {"agree": 1, "disagree": 0}}, "HISS against HSE06": {"on_each_member's_sign": {"agree": 2, "disagree": 0}, "on_each_pair's_order": {"agree": 1, "disagree": 0}, "mean_difference": 0.115, "mean_absolute_difference_as_percent_of_the_mean_size": 3.4, "mean_absolute_difference_in_changes_between_members_as_percent_of_their_mean_size": 7.1}, "r²SCAN against HSE06": {"on_each_member's_sign": {"agree": 2, "disagree": 0}, "on_each_pair's_order": {"agree": 1, "disagree": 0}, "mean_difference": 0.09, "mean_absolute_difference_as_percent_of_the_mean_size": 7.3, "mean_absolute_difference_in_changes_between_members_as_percent_of_their_mean_size": 23.6}}}, {"quantity": "the energy that passivation takes up, in eV, with atoms exchanged with their elements and the Fermi level at mid-gap in Al₀.₂₅Ga₀.₇₅N", "methods_and_checks": ["Plane-wave PAW DFT, with waves that fade out about a cutoff of 510 eV and end at 561, the one k-point (¼, ¼, ¼) and 0.01 eV of Gaussian smearing. The meta-GGA r²SCAN and the screened hybrid HSE06 each relaxed all the atoms, at a fixed lattice. The learned potential PET-MAD proposed the forms. Each defect is in its lowest held charge, and a group such as OH is whole unless a note says otherwise. A layer's band edges are calculated apart, in the same functional on a k-mesh, and lined up by the potential at its inner atoms. They are the bulk material's, and lack a thin layer's confinement, though a monolayer's are those of the lone sheet. A crystal's have r²SCAN's shift from spin–orbit coupling, which nothing else has, and a glass's lie in the tails of its bands. Against 10 measured activation energies of H₂'s reaction with dangling bonds and of the H's loss, with zero-point terms, HSE06 was 0.35 eV off on average (16% of their size). That missed our marks, but beat predicting no change between like cases. The others' mean misses were: HISS 0.36 eV (17%), r²SCAN 0.39 eV (18%). At the Si and Ge of a channel, its barriers counted from H₂ in the gas were on average 0.33 eV too low (21%), and its energies to free an H atom 0.48 eV too high (18%). Some of the measured barriers count from H₂ dissolved in the oxide, which could move that first error by 0.1 eV (6%) either way. Those are all in Si, SiGe, SiC or SiO₂, and no other material's, passivant's or step's energy was checked. r²SCAN's anharmonic X–H stretches were on average 2.6% from 12 measured ones, some of them on free surfaces. That failed our check, as it did no better between like cases than predicting no change. Against 10 measured levels of dangling bonds at Si and SiC under SiO₂, HSE06 was 0.58 eV off on average (28% of the gap). That failed our check, as it did no better between like cases than predicting no change. On Si its +1/0 levels were on average 0.31 eV too low (28%), and its 0/−1 levels 0.13 eV too high (12%). On SiC those of a C adatom over a second-layer C, which may not be the measured centre, were 2.01 eV too high (62%). On the hollow site, which was tried afterwards, its +1/0 level was 0.43 eV too low (13%), and its 0/−1 level 0.92 eV too high (28%). Against 46 measured levels of main-group defects in bulk crystals, placed in the middle of such stacks' channels, HSE06 gave a value for 43, and was 0.13 eV off on average (7% of the gap). That missed our marks, but beat predicting no change between like cases. Against 24 measured levels of transition metals placed likewise, HSE06 was 0.18 eV off on average (13% of the gap). That passed our check. Against 9 measured levels in insulators, which are less surely assigned, HSE06 gave a value for 7, and was 0.54 eV off on average (8% of the insulator's calculated gap), mostly too low. That missed our marks, but beat predicting no change between like cases. Against 36 measured valence offsets at insulators, HSE06 was 0.73 eV off on average (36% of their size), mostly too low. That missed our marks, but beat predicting no change between like cases. HSE06's isotropic hyperfine couplings were a median of 22% from 9 measured ones. That missed our marks, but beat predicting no change between like cases. For Al₂O₃ on Al₀.₂₅Ga₀.₇₅N(0001), the HSE06 barrier for holes from Al₀.₂₅Ga₀.₇₅N into amorphous Al₂O₃, at its (0001) face, is 0.77 eV (77%) under the median of 2 laboratories' measurements. For Al₂O₃ on Al₀.₂₅Ga₀.₇₅N(0001), the HSE06 barrier for electrons from Al₀.₂₅Ga₀.₇₅N into amorphous Al₂O₃, at its (0001) face, is 0.64 eV (30%) under one laboratory's measurement. On Al₂O₃ on Al₀.₂₅Ga₀.₇₅N(0001): The disorder of so small a cell leaves a built-in field of about 0.6 V/nm in the film, in HSE06, which shifts its levels with depth. The Al₂O₃ has partly ordered, following the crystal, with its O in five planes, so it is no true glass, though its band edges are taken as the glass's."], "members": [{"member": "F", "note": "At mid-gap HSE06 has the charge −1 when bare, and −1 with the passivant. The stack was built round an H atom at this site, so a larger passivant may have less room than one that was there as the insulator grew. In HSE06's charge −1 the passivant has left the defect's own atoms, and bonds to Al24, Al179 and Al259. In HSE06's charge −2 the passivant has left the defect's own atoms, and bonds to Al24, Al179 and Al259. With the passivant: In HSE06's charge −1 and −2 every held start rebonded, so that the defect left the site at which it was made, or spread into the glass. A level to a charge that stayed includes that rearrangement, which needn't be undone when the carrier returns.", "HSE06": -1.57, "HISS": -1.89, "r²SCAN": -1.84}, {"member": "H", "note": "At mid-gap HSE06 has the charge −1 when bare, and 0 with the passivant. ", "HSE06": -2.2, "HISS": -2.25, "r²SCAN": -1.98}, {"member": "O in place of the N", "note": "At mid-gap HSE06 has the charge −1 when bare, and 0 with the passivant. ", "HSE06": -4.55, "HISS": -4.65, "r²SCAN": -4.38}, {"member": "S in place of the N", "note": "At mid-gap HSE06 has the charge −1 when bare, and 0 with the passivant. ", "HSE06": -1.2, "HISS": -1.28, "r²SCAN": -0.86}, {"member": "Se in place of the N", "note": "At mid-gap HSE06 has the charge −1 when bare, and 0 with the passivant. ", "HSE06": -0.33, "HISS": -0.4, "r²SCAN": 0.06}], "agreement": {"margin": 0.05, "all methods": {"on_each_member's_sign": {"agree": 4, "disagree": 1}, "on_each_pair's_order": {"agree": 10, "disagree": 0}}, "HISS against HSE06": {"on_each_member's_sign": {"agree": 5, "disagree": 0}, "on_each_pair's_order": {"agree": 10, "disagree": 0}, "mean_difference": -0.124, "mean_absolute_difference_as_percent_of_the_mean_size": 6.3, "mean_absolute_difference_in_changes_between_members_as_percent_of_their_mean_size": 6.0}, "r²SCAN against HSE06": {"on_each_member's_sign": {"agree": 4, "disagree": 1}, "on_each_pair's_order": {"agree": 10, "disagree": 0}, "mean_difference": 0.17, "mean_absolute_difference_as_percent_of_the_mean_size": 14.1, "mean_absolute_difference_in_changes_between_members_as_percent_of_their_mean_size": 15.8}}}]}